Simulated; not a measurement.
{"formula": "Si3N4", "space_group": "P6_3/m", "property": "point defect", "of": {"defect": "In on Si's site"}, "method": {"name": "r²SCAN supercell at one k-point, searched from several starting structures in PBEsol, corrected for its size, and set against HSE06's band edges, with the energies of the states that are stable or nearly so from a larger supercell of 168 atoms", "program": "VASP 6.6.1, with our DFT code for the band edges and the permittivity, and pydefect 0.10.1 for the correction", "known_error": "Twenty-four acceptors' levels were 0.26 eV from measured ones on average, and mostly too deep, and localised holes were up to 0.8 eV too deep; formation energies were 0.5 eV off for Schottky and Frenkel pairs, nearly all in halides, and a like calculation of neutral oxygen vacancies was 0.8 eV off; those tests had no larger supercell, with which 21 acceptors' error fell from 0.22 to 0.16 eV."}, "notes": ["No charge more negative than −1 was calculated, so any level at which this In takes electrons into its own s shell is missing. Only the nearest neighbours are listed, so longer bonds may be left out. HSE06 often makes so wide a gap too narrow, by a few tenths of an eV or, in the widest, by over 2 eV, so levels may lie further from one edge or both than is given, and one just inside the true gap may be missed. The edges' error also passes into the formation energies of charged states, and of those with a shallow or localised carrier.", "The remaining notes are on the crystal's structure and ground state.", "The gap in r²SCAN is typically 20 to 30% too narrow, by our tests."], "caution": "Some of these results are doubtful; see the notes after them.", "structure": {"cell": {"a": 7.606, "c": 2.906}, "sites": [["Si", "6h", 0.1755, 0.4061, 0.25], ["N", "2c", "1/3", "2/3", 0.25], ["N", "6h", 0.3303, 0.2991, 0.25]], "relaxed_in": "r²SCAN", "starting_structure": "a measured one from the Crystallography Open Database"}, "values": {"host_band_gap_eV": 5.77, "stable_charges": [0, -1], "further_charges_may_be_stable": true, "transition_levels": [{"charges": "0/-1", "above_valence_band_eV": 1.05, "below_conduction_band_eV": 4.72, "kind": "hole localised at the defect"}], "formation_energy_with_fermi_level_at_valence_band_top_eV": {"0": 4.28, "-1": 5.33}, "formation_energy_with_fermi_level_in_mid_gap_eV": 2.44, "growth_for_these_energies": {"favours_the_defect": "most", "chemical_potentials_from_elements_at_0_K_eV": {"In": 0.0, "Si": -1.62}, "in_equilibrium_with": ["elemental In", "N₂ gas at 1000 K and 1 bar"]}, "unpaired_electrons": {"0": 1, "-1": 0}, "capture_of_a_carrier": {"charge_before": 0, "captures": "electron", "zero_phonon_line_eV": 4.72, "relaxation_energy_eV": 0.78, "mean_phonon_energy_meV": 88, "huang_rhys_factor": 8.8, "classical_barrier_to_nonradiative_capture_eV": 5.0, "emission_peak_if_radiative_eV": 3.94, "emission_width_at_300_K_eV": 0.64}}, "ground_state": {"method": "r²SCAN", "program": "our DFT code", "energy_above_hull_meV_per_atom": 0, "magnetic_order": "none"}, "notes_on_the_results": {"notes": ["Charges from +1 to −1 were calculated, in a supercell of 84 atoms whose images lie 9.6 Å apart. There, at one mean-value k-point, away from Γ, VASP relaxed 13 defect structures with PBEsol, and then, with r²SCAN, the best at each charge that the defect held. A relaxation stops, often at its first step in the second functional, once it is predicted to gain under 4 meV more in the first or 8 meV in the second, and that gain is counted. One that runs out of steps may have up to 50 meV left. The size correction (after Kumagai and Oba) uses a static permittivity of 7.7.", "Aligned by the mean electrostatic potential, HSE06's valence-band top lies 0.68 eV below r²SCAN's, and its conduction-band bottom 0.11 eV above r²SCAN's, whose gap is 4.98 eV with the supercell's settings. Unless it is said below, a deep level stays put while those edges move, so its depth changes by that edge's shift.", "With r²SCAN, VASP also relaxed the states that are stable or nearly so in a larger supercell, of 168 atoms whose images lie 13.2 Å apart, and corrected them likewise. That changed their energies by −0.03 eV at 0, −0.02 eV at 0 with the hole trapped and −0.04 eV at −1. The results include those changes, while the structures, the relaxation that follows a capture and any other state's energy are the first cell's. Counting from the valence-band top, the first cell alone gave (0/−1) at 1.06 eV.", "At the level (0/−1) the hole is localised on a single N (one with 1 In and 2 Si neighbours). Its energy is taken from the orbital that it empties, in the distorted cell with that orbital filled, since r²SCAN would spread it out, and moves with the valence-band top from r²SCAN to HSE06. It isn't known whether the defect can turn positive, since no starting structure put a second hole into the first one's distortion.", "At a charge of −1, it has 4 N at 2.01 Å, where Si had 4 N at 1.73 Å. At a charge of 0 the defect has the localised hole. 63% of its orbital is on one N, with 19% in all on two more N nearby. The first N's 2 bonds to Si, of 1.66 Å, lengthen by 0.08 Å, and its bond to In, of 2.01 Å, lengthens by 0.08 Å.", "At a charge of 0 the defect can capture an electron from the conduction-band bottom, which frees 4.72 eV. The atoms then move, by 1.3 amu^½ Å in mass-weighted distance, and give 0.78 eV to phonons, so the emission peaks at 3.94 eV. Of that relaxation, 0.23 eV is the correction for the cell's size, mostly for the ions' polarisation beyond it. The motion and its forces are only those within the cell. By the forces that set off that motion, the phonons' mean energy is 88 meV, and so the Huang–Rhys factor is 8.8. That makes the band 0.62 eV wide at half its height in the cold, and 0.64 eV at 300 K. The two states' parabolas cross 5.0 eV up, which is the classical barrier to capture without light. Any error in HSE06's gap passes into these energies. Stiff modes rule the phonons' mean energy, so the Huang–Rhys factor is a lower bound. The electron is taken from its band's edge, though by this method it first traps itself in this crystal, by perhaps 0.28 eV, which would lower the zero-phonon line by as much. In our tests in GaN, this method's emission peaks were 0.15 to 0.9 eV too low.", "By this method a hole also traps itself in the perfect crystal, by 0.16 eV, so no more than the rest of its depth binds it to the defect.", "N₂ is taken as no richer than at 1000 K and 1 bar, and all else is at 0 K. With the Fermi level less than 0.44 eV below the conduction-band bottom its energy is below zero, so it would form until it had pushed the Fermi level back. The supercell's shape and volume were held, and the strain around this In reaches its images, so the formation energies may be too high or too low.", "The functionals r²SCAN, HSE06 and DD-RSH-CAM agree that this defect can turn negative (an acceptor level), and that it is stable at a charge of 0 and −1. A level counts here however deep it is, and needn't dope the crystal. Further charges may be stable in each. The one level that can be compared is (0/−1): r²SCAN, HSE06 and DD-RSH-CAM put it 18%, 12% and 21% of the way up their gaps, and differ by 9% of the gap. These results aren't independent: each hybrid starts from r²SCAN's structures and spins and tries no other charge, and r²SCAN takes HSE06's band edges.", "Across a series of dopants on Si's site in this crystal, r²SCAN, HSE06 and DD-RSH-CAM mostly agree on the trend of the levels that all three give as values. Among 17 dopants, 121 pairs of those levels have the same charges and lie at least 5% of the gap apart in some functional, and all three put 120 of these pairs in the same order. That leaves out any level that one of them doesn't settle, on which they may agree less. On whether a dopant can turn positive, negative, both or neither anywhere in the gap, they agree for 11 of the 12 whose stable charges all three give."]}, "run_times": {"this_property": ["Our DFT code, r²SCAN single point (14 atoms, 72 k-points): 5 s on 4 vCPUs (AMD EPYC).", "Our DFT code, HSE06 single point with band energies (14 atoms, 63 k-points, bands at 6 k-points): 34 s on 16 vCPUs (AMD EPYC).", "Our DFT code, r²SCAN single point with band energies (14 atoms, 160 k-points, bands at 4 k-points): 6 s on 4 vCPUs (AMD EPYC).", "Our DFT code, r²SCAN DFPT Γ-point phonons, permittivity and Born charges with their ground state (14 atoms, 72 k-points, further k-points of its own for the field's response): 18 s on 16 vCPUs (AMD EPYC).", "pydefect, finite-size charge corrections, 21 runs: 2 to 5 s each on 4 vCPUs, summing to 66 s.", "Its runs, timed or not, include those on the perfect crystal, and any on an element, but not those behind its hull of competing phases."]}}